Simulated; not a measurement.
{"series": "Responses to fields and strains: Hf0.5Zr0.5O2 with n Mg on cation sites and n anion vacancies, in a cell of 32 formula units, as a (001) film at -2% strain", "what_changes": "the number n", "about": "These values are gathered from the members' own records, and the series may have further members that aren't given here. A pair of members is compared in the methods that have both. The methods disagree on it if two put it in opposite orders, each by more than any stated margin, and it's otherwise too close to tell if one is within that margin. Signs are counted likewise. A percentage is null where the mean size is within the margin. Agreement between methods doesn't show that they're right.", "quantities": [{"quantity": "the polar phase's static permittivity normal to the film", "methods_and_checks": ["DFT, for one domain at 0 K, from structures that the learned potential PET-MAD proposed. Each functional has its own relaxations. Against measurements, the static permittivity of stress-free cells in r²SCAN+rVV10 had errors of −31 to +145% (8 values) in HfO2 and its alloys and −11 to +27% (6 values) in ZrO2 and its alloys."], "members": [{"member": "n = 0 (Hf16Zr16O64)", "r²SCAN+rVV10": 22.9, "r²SCAN": 23.4, "PBEsol": 23.7, "LDA": 22.4}, {"member": "n = 1 (Zr16Hf15MgO63)", "r²SCAN+rVV10": 24.2, "r²SCAN": 24.6, "PBEsol": 24.9, "LDA": 24.2}, {"member": "n = 2 (Hf15Zr15Mg2O62)", "r²SCAN+rVV10": 28.6, "r²SCAN": 27.9, "PBEsol": 29.1, "LDA": 33.2}], "agreement": {"margin": 0.3, "all methods": {"on_each_member's_sign": {"agree": 3, "disagree": 0}, "on_each_pair's_order": {"agree": 3, "disagree": 0}}, "r²SCAN against r²SCAN+rVV10": {"on_each_member's_sign": {"agree": 3, "disagree": 0}, "on_each_pair's_order": {"agree": 3, "disagree": 0}, "mean_difference": 0.0667, "mean_absolute_difference_as_percent_of_the_mean_size": 2.1, "mean_absolute_difference_in_changes_between_members_as_percent_of_their_mean_size": 21.1}, "PBEsol against r²SCAN+rVV10": {"on_each_member's_sign": {"agree": 3, "disagree": 0}, "on_each_pair's_order": {"agree": 3, "disagree": 0}, "mean_difference": 0.667, "mean_absolute_difference_as_percent_of_the_mean_size": 2.6, "mean_absolute_difference_in_changes_between_members_as_percent_of_their_mean_size": 5.3}, "LDA against r²SCAN+rVV10": {"on_each_member's_sign": {"agree": 3, "disagree": 0}, "on_each_pair's_order": {"agree": 3, "disagree": 0}, "mean_difference": 1.37, "mean_absolute_difference_as_percent_of_the_mean_size": 6.7, "mean_absolute_difference_in_changes_between_members_as_percent_of_their_mean_size": 89.5}}}, {"quantity": "the polar phase's e33, in C/m²", "methods_and_checks": ["DFT, for one domain at 0 K, from structures that the learned potential PET-MAD proposed. Each functional has its own relaxations. Signs are for an axis along the polarisation, as counted from the fluorite structure. This quantity wasn't checked against measurements in HfO2 or ZrO2."], "members": [{"member": "n = 0 (Hf16Zr16O64)", "r²SCAN+rVV10": -0.9, "r²SCAN": -0.71, "PBEsol": -0.82, "LDA": -1.05}, {"member": "n = 1 (Zr16Hf15MgO63)", "r²SCAN+rVV10": -0.65, "r²SCAN": -0.47, "PBEsol": -0.6, "LDA": -0.81}, {"member": "n = 2 (Hf15Zr15Mg2O62)", "r²SCAN": 0.17, "PBEsol": 0.12, "LDA": 0.36}]}, {"quantity": "the polar phase's d33 with its plane clamped, in pm/V", "methods_and_checks": ["DFT, for one domain at 0 K, from structures that the learned potential PET-MAD proposed. Each functional has its own relaxations. Signs are for an axis along the polarisation, as counted from the fluorite structure. This quantity wasn't checked against measurements in HfO2 or ZrO2."], "members": [{"member": "n = 0 (Hf16Zr16O64)", "r²SCAN+rVV10": -2.13, "r²SCAN": -1.66, "PBEsol": -2.01, "LDA": -2.47}, {"member": "n = 1 (Zr16Hf15MgO63)", "r²SCAN+rVV10": -1.55, "r²SCAN": -1.13, "PBEsol": -1.47, "LDA": -1.9}, {"member": "n = 2 (Hf15Zr15Mg2O62)", "r²SCAN": 0.5, "PBEsol": 0.39, "LDA": 1.04}]}, {"quantity": "the tetragonal phase's static permittivity normal to the film, with its fourfold axis along the film's normal", "methods_and_checks": ["DFT, for one domain at 0 K, from structures that the learned potential PET-MAD proposed. Each functional has its own relaxations. Against measurements, the static permittivity of stress-free cells in r²SCAN+rVV10 had errors of −31 to +145% (8 values) in HfO2 and its alloys and −11 to +27% (6 values) in ZrO2 and its alloys."], "members": [{"member": "n = 0 (Hf16Zr16O64)", "r²SCAN+rVV10": 17.3, "r²SCAN": 17.2, "PBEsol": 18.5, "LDA": 18.8}, {"member": "n = 1 (Zr16Hf15MgO63)", "note": "In r²SCAN the tetragonal cell has distorted with the cell's own period, and only 55% of the Hf and Zr that could have eight bonds keep them. That can halve its permittivity. The other methods are in a less distorted form.", "r²SCAN+rVV10": 18.5, "r²SCAN": 19.7, "PBEsol": 19.7, "LDA": 19.8}, {"member": "n = 2 (Hf15Zr15Mg2O62)", "note": "In r²SCAN+rVV10, r²SCAN and PBEsol the tetragonal cell has distorted with the cell's own period, and only 58 to 71% of the Hf and Zr that could have eight bonds keep them. That can halve its permittivity. The other methods are in a less distorted form.", "r²SCAN+rVV10": 20.0, "r²SCAN": 20.2, "PBEsol": 21.5, "LDA": 21.4}], "agreement": {"margin": 0.2, "all methods": {"on_each_member's_sign": {"agree": 3, "disagree": 0}, "on_each_pair's_order": {"agree": 3, "disagree": 0}}, "r²SCAN against r²SCAN+rVV10": {"on_each_member's_sign": {"agree": 3, "disagree": 0}, "on_each_pair's_order": {"agree": 3, "disagree": 0}, "mean_difference": 0.433, "mean_absolute_difference_as_percent_of_the_mean_size": 2.7, "mean_absolute_difference_in_changes_between_members_as_percent_of_their_mean_size": 48.1}, "PBEsol against r²SCAN+rVV10": {"on_each_member's_sign": {"agree": 3, "disagree": 0}, "on_each_pair's_order": {"agree": 3, "disagree": 0}, "mean_difference": 1.3, "mean_absolute_difference_as_percent_of_the_mean_size": 7.0, "mean_absolute_difference_in_changes_between_members_as_percent_of_their_mean_size": 11.1}, "LDA against r²SCAN+rVV10": {"on_each_member's_sign": {"agree": 3, "disagree": 0}, "on_each_pair's_order": {"agree": 3, "disagree": 0}, "mean_difference": 1.4, "mean_absolute_difference_as_percent_of_the_mean_size": 7.5, "mean_absolute_difference_in_changes_between_members_as_percent_of_their_mean_size": 7.4}}}, {"quantity": "the monoclinic phase's static permittivity normal to the film, with its long axis (when stress-free) along the film's normal and its twofold axis in the film's plane", "methods_and_checks": ["DFT, for one domain at 0 K, from structures that the learned potential PET-MAD proposed. Each functional has its own relaxations. Against measurements, the static permittivity of stress-free cells in r²SCAN+rVV10 had errors of −31 to +145% (8 values) in HfO2 and its alloys and −11 to +27% (6 values) in ZrO2 and its alloys."], "members": [{"member": "n = 0 (Hf16Zr16O64)", "r²SCAN+rVV10": 15.1, "r²SCAN": 15.4, "PBEsol": 15.6, "LDA": 14.9}, {"member": "n = 1 (Zr16Hf15MgO63)", "r²SCAN+rVV10": 15.0, "r²SCAN": 15.3, "PBEsol": 15.6, "LDA": 14.8}, {"member": "n = 2 (Hf15Zr15Mg2O62)", "r²SCAN+rVV10": 15.4, "r²SCAN": 15.5, "PBEsol": 15.8, "LDA": 15.3}], "agreement": {"margin": 0.2, "all methods": {"on_each_member's_sign": {"agree": 3, "disagree": 0}, "on_each_pair's_order": {"agree": 0, "disagree": 0, "too_close_to_tell": 3}}, "r²SCAN against r²SCAN+rVV10": {"on_each_member's_sign": {"agree": 3, "disagree": 0}, "on_each_pair's_order": {"agree": 0, "disagree": 0, "too_close_to_tell": 3}, "mean_difference": 0.233, "mean_absolute_difference_as_percent_of_the_mean_size": 1.5, "mean_absolute_difference_in_changes_between_members_as_percent_of_their_mean_size": 50.0}, "PBEsol against r²SCAN+rVV10": {"on_each_member's_sign": {"agree": 3, "disagree": 0}, "on_each_pair's_order": {"agree": 0, "disagree": 0, "too_close_to_tell": 3}, "mean_difference": 0.5, "mean_absolute_difference_as_percent_of_the_mean_size": 3.3, "mean_absolute_difference_in_changes_between_members_as_percent_of_their_mean_size": 50.0}, "LDA against r²SCAN+rVV10": {"on_each_member's_sign": {"agree": 3, "disagree": 0}, "on_each_pair's_order": {"agree": 2, "disagree": 0, "too_close_to_tell": 1}, "mean_difference": -0.167, "mean_absolute_difference_as_percent_of_the_mean_size": 1.1, "mean_absolute_difference_in_changes_between_members_as_percent_of_their_mean_size": 25.0}}}]}